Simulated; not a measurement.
{"formula": "Mo2MnB2", "space_group": "Immm", "property": "magnetic moments under pressure", "method": {"name": "r²SCAN, from cells of slightly less and more volume with the shape and atoms relaxed, at 0 K", "program": "dft", "known_error": "In our tests of r²SCAN on three strongly magnetic metals, the net moment's fall with pressure was within 12% of the measured one in two of them, but three times too small in YFe₂, and in 29 crystals whose d ln m/d ln V was 1 or more, another meta-GGA found no magnetic order in half, and typically differed by a factor of two in the rest."}, "notes": ["The remaining notes are on the crystal's structure and ground state.", "r²SCAN can give a metal moments that are too large, or that the real one lacks, and can choose the wrong order."], "caution": "The crystal's structure or ground state is in some doubt; see the notes after the results.", "values": {"log_moment_slope_with_log_volume": 3.0, "hydrostatic_bulk_modulus_GPa": 259}, "structure": {"cell": {"a": 3.165, "b": 4.711, "c": 7.081}, "sites": [["Mo", "4i", 0, 0, 0.2966], ["Mn", "2b", 0, 0.5, 0.5], ["B", "4g", 0, 0.3074, 0]], "relaxed_in": "r²SCAN", "starting_structure": "a calculated one from the Open Quantum Materials Database"}, "ground_state": {"method": "r²SCAN", "program": "dft", "energy_above_hull_meV_per_atom": 70, "magnetic_order": "ferromagnetic"}, "notes_on_the_results": {"notes": ["With 2% less and more volume (steps of 0.02 in ln V), and the shape and atoms relaxed, in the same magnetic order, the pressure changes by +5.34 and −5.01 GPa, which is a bulk modulus of 259 GPa. Each 1% of volume changes a by 0.38%, b by 0.36% and c by 0.26%.", "The integral of the spin density's size, which is 0.57 μB per atom, changes by −6.41% when squeezed and by +5.58% when stretched, so d ln m/d ln V is 3.00. The net moment changes by −0.148 and +0.115 μB per formula unit.", "The remaining notes are on the crystal's structure and ground state.", "The crystal lies 70 meV per atom above another structure of this formula, one from the Materials Project in space group P4/mbm."]}, "run_times": {"this_property": ["r²SCAN relaxation in a fixed cell, 8 runs (5 atoms, 1,728 k-points, spin-polarised): from 8 s to 25 s (both of those: 4 steps) on 16 vCPUs, summing to 2.3 min."]}}